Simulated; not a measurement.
{"formula": "LaCoC", "space_group": "P2_1/c", "property": "magnetic ground state among collinear orders", "method": {"name": "r²SCAN", "program": "dft", "known_error": "On metals of V to Ni other than oxides and halides in our tests, it told rightly whether a magnet has a net moment or is an antiferromagnet in 82 of 96, made strong magnets' net moments 14% too large on average, and gave moments to 13 of 22 that have no magnetic order. Its competing phases and elements may have used any of our builds. Put on one zero, their energies agreed within 0.13 meV per atom in nine of ten, but about one magnetic run in fifty ended in another state."}, "notes": ["r²SCAN puts the magnetic metals Cr, Fe and Co too low in energy beside many of their compounds, so one that has been made can seem unstable, most of all where that element is among its competing phases."], "caution": "Some of these results are doubtful; see the notes after them.", "structure": {"cell": {"a": 5.335, "b": 6.248, "c": 6.501, "beta": 120.38}, "sites": [["La", "4e", 0.1656, 0.042, 0.3387], ["Co", "4e", 0.4393, 0.6197, 0.6016], ["C", "4e", 0.4468, 0.6697, 0.3114]], "relaxed_in": "r²SCAN", "starting_structure": "a calculated one from the Alexandria database"}, "values": {"magnetic_order": "none", "kind_of_order_is_decided_in_this_method": true, "net_moment_μB_per_formula_unit": 0.0}, "ground_state": {"method": "r²SCAN", "program": "dft", "energy_above_hull_meV_per_atom": 25}, "notes_on_the_results": {"notes": ["No lower state came from starting with parallel or opposed spins.", "The ground state's bands, in r²SCAN, touch or overlap only slightly, and that functional can close a real gap."]}}